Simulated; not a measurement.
{"series": "Exchange of hydroxide, oxide or water for HF, to give W(V) with n × fluoride, at a net charge of 0", "what_changes": "the number of ligands, n", "about": "These values are gathered from the members' own records, and the series may have further members that aren't given here. A pair of members is compared in the methods that have both. The methods disagree on it if two put it in opposite orders, each by more than any stated margin, and it's otherwise too close to tell if one is within that margin. Signs are counted likewise. A percentage is null where the mean size is within the margin. Agreement between methods doesn't show that they're right.", "quantities": [{"quantity": "log₁₀ K of exchange, with 12 outer waters", "methods_and_checks": ["Single points in def2-TZVPD and SMD water, with any CCSD(T) in a local approximation (DLPNO) and near its basis limit, on B3LYP-D4's structures and vibrations of the lowest forms that a learned potential proposed, at 25 °C. Any CCSD(T) has ωB97M-V's outer waters. All methods share their arrangements, which scatter by about 6 kJ/mol a solute, so small differences between members may be chance. We found too few measured constants of this sort to check it. As a rough guide, this is the check of our binding constants. Against 553 binding constants that were measured, or follow from measured constants, ωB97M-V's values with 12 outer waters were 2.5 powers of ten off on average (50% of their mean size), with a mean error of +1.8."], "members": [{"member": "n = 1", "note": "[WO(OH)₃(H₂O)₂] + HF ⇌ [WOF(OH)₂(H₂O)₂] + H₂O.", "ωB97M-V": 4.7, "PBE0-D3(BJ)": 4.3, "r²SCAN-D4": 3.4}, {"member": "n = 2", "note": "[WOF(OH)₂(H₂O)₂] + HF ⇌ [WOF₂(OH)(H₂O)₂] + H₂O.", "ωB97M-V": 1.9, "PBE0-D3(BJ)": 0.3, "r²SCAN-D4": 0.1}, {"member": "n = 3", "note": "[WOF₂(OH)(H₂O)₂] + HF ⇌ [WOF₃(H₂O)₂] + H₂O.", "ωB97M-V": 2.7, "PBE0-D3(BJ)": 1.4, "r²SCAN-D4": 1.1}], "agreement": {"margin": 0.5, "all methods": {"on_each_member's_sign": {"agree": 2, "disagree": 0, "too_close_to_tell": 1}, "on_each_pair's_order": {"agree": 3, "disagree": 0}}, "PBE0-D3(BJ) against ωB97M-V": {"on_each_member's_sign": {"agree": 2, "disagree": 0, "too_close_to_tell": 1}, "on_each_pair's_order": {"agree": 3, "disagree": 0}, "mean_difference": -1.1, "mean_absolute_difference_as_percent_of_the_mean_size": 35.5, "mean_absolute_difference_in_changes_between_members_as_percent_of_their_mean_size": 42.9}, "r²SCAN-D4 against ωB97M-V": {"on_each_member's_sign": {"agree": 2, "disagree": 0, "too_close_to_tell": 1}, "on_each_pair's_order": {"agree": 3, "disagree": 0}, "mean_difference": -1.57, "mean_absolute_difference_as_percent_of_the_mean_size": 50.5, "mean_absolute_difference_in_changes_between_members_as_percent_of_their_mean_size": 17.9}}}, {"quantity": "log₁₀ K of exchange, with no outer waters", "methods_and_checks": ["Single points in def2-TZVPD and SMD water, with any CCSD(T) in a local approximation (DLPNO) and near its basis limit, on B3LYP-D4's structures and vibrations of the lowest forms that a learned potential proposed, at 25 °C. Each species' form was chosen by ωB97M-V, allowing for outer waters, and so needn't be its lowest without them, or in another method. We found too few measured constants of this sort to check it. As a rough guide, this is the check of our binding constants. Against 553 binding constants that were measured, or follow from measured constants, ωB97M-V's values with no outer waters were 9.3 powers of ten off on average (185% of their mean size), with a mean error of +9.3."], "members": [{"member": "n = 1", "note": "[WO(OH)₃(H₂O)₂] + HF ⇌ [WOF(OH)₂(H₂O)₂] + H₂O.", "ωB97M-V": 7.9, "PBE0-D3(BJ)": 7.5, "r²SCAN-D4": 8.2, "LC-ωPBE-D3(BJ)": 8.2}, {"member": "n = 2", "note": "[WOF(OH)₂(H₂O)₂] + HF ⇌ [WOF₂(OH)(H₂O)₂] + H₂O.", "ωB97M-V": 5.7, "PBE0-D3(BJ)": 5.1, "r²SCAN-D4": 5.7, "LC-ωPBE-D3(BJ)": 6.0}, {"member": "n = 3", "note": "[WOF₂(OH)(H₂O)₂] + HF ⇌ [WOF₃(H₂O)₂] + H₂O.", "ωB97M-V": 6.7, "PBE0-D3(BJ)": 6.3, "r²SCAN-D4": 6.9, "LC-ωPBE-D3(BJ)": 7.0}, {"member": "n = 4", "note": "[WOF₃(H₂O)₂] + HF ⇌ [WF₄(OH)(H₂O)] + H₂O.", "ωB97M-V": -2.3, "PBE0-D3(BJ)": -2.2, "r²SCAN-D4": -1.0, "LC-ωPBE-D3(BJ)": -1.2}, {"member": "n = 5", "note": "[WF₄(OH)(H₂O)] + HF ⇌ [WF₅(H₂O)] + H₂O. Its record lists a doubt.", "ωB97M-V": 1.6, "PBE0-D3(BJ)": 1.4, "r²SCAN-D4": 2.5, "LC-ωPBE-D3(BJ)": 2.1}], "agreement": {"margin": 0.5, "all methods": {"on_each_member's_sign": {"agree": 5, "disagree": 0}, "on_each_pair's_order": {"agree": 10, "disagree": 0}}, "PBE0-D3(BJ) against ωB97M-V": {"on_each_member's_sign": {"agree": 5, "disagree": 0}, "on_each_pair's_order": {"agree": 10, "disagree": 0}, "mean_difference": -0.3, "mean_absolute_difference_as_percent_of_the_mean_size": 7.0, "mean_absolute_difference_in_changes_between_members_as_percent_of_their_mean_size": 6.3}, "r²SCAN-D4 against ωB97M-V": {"on_each_member's_sign": {"agree": 5, "disagree": 0}, "on_each_pair's_order": {"agree": 10, "disagree": 0}, "mean_difference": 0.54, "mean_absolute_difference_as_percent_of_the_mean_size": 11.2, "mean_absolute_difference_in_changes_between_members_as_percent_of_their_mean_size": 12.9}, "LC-ωPBE-D3(BJ) against ωB97M-V": {"on_each_member's_sign": {"agree": 5, "disagree": 0}, "on_each_pair's_order": {"agree": 10, "disagree": 0}, "mean_difference": 0.5, "mean_absolute_difference_as_percent_of_the_mean_size": 10.3, "mean_absolute_difference_in_changes_between_members_as_percent_of_their_mean_size": 7.1}}}, {"quantity": "the product's shortest bond from the centre to that ligand, in Å", "methods_and_checks": ["B3LYP-D4 in C-PCM water, with no outer waters. Each species' form was chosen by ωB97M-V, allowing for outer waters, and so needn't be its lowest without them, or in another method."], "members": [{"member": "n = 1", "note": "In [WOF(OH)₂(H₂O)₂].", "B3LYP-D4": 1.982}, {"member": "n = 2", "note": "In [WOF₂(OH)(H₂O)₂].", "B3LYP-D4": 1.943}, {"member": "n = 3", "note": "In [WOF₃(H₂O)₂].", "B3LYP-D4": 1.937}, {"member": "n = 4", "note": "In [WF₄(OH)(H₂O)].", "B3LYP-D4": 1.9}, {"member": "n = 5", "note": "In [WF₅(H₂O)].", "B3LYP-D4": 1.865}]}]}